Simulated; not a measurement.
{"material": "amorphous Ti₀.₆Sr₀.₄O₁.₆ on GaN", "family": "amorphous insulators on GaN and silicon carbide", "design": {"channel": "GaN", "host": "Ti", "guest": "Sr", "share": 0.4, "nitrogen": 0}, "what": "one periodic stack of amorphous Ti₀.₆Sr₀.₄O₁.₆ and GaN(0001), with two interfaces", "formula": "Ga120Sr16Ti24H18N120O73", "method": "Quenched from the melt with the learned potential PET-MAD, and partly relaxed in r²SCAN with the channel's inner planes held. The barriers use this stack's line-up, HSE06 edges for the channel, and dielectric-dependent PBE0 edges for the vibrating glass. The channel is two mirrored halves, whose backs are capped with hydrogen and face each other across a gap.", "check_against_measurements": {"summary": "Barriers for holes were compared with 18 photoemission values from three groups, mostly of simple oxides on GaN. A change of insulator within one group's values was 0.63 eV off, against 1.03 eV for predicting no change, but among the metal oxides alone it was hardly better than predicting no change. Barriers for electrons failed the same check (1.6 eV off, no better than no change), and oxynitrides, the interface's own dipole and the other properties are unchecked.", "properties": {"barrier for holes": {"bar": "missed, with an error in a change of 0.63 eV, where 0.5 was allowed and predicting no change gives 1.03", "least_change_taken_as_resolved": "0.65 eV"}}, "failed": {"barrier for electrons": "an error in a change of 1.63 eV, against a bar of 0.50 and 1.60 for predicting no change"}}, "known_limit": "Against 12 measured cases on GaN and SiC, ten of this method's conduction edges were within about 0.8 eV, as often high as low. MgO's was about 3 eV too low, and that of an oxide of Al and Ti 1.5 eV too high. So a change in the barrier for electrons between insulators was no better than predicting none.", "caveats": ["By our own rule, a cell is partly crystallised if its cations' strongest Bragg peak is over half a perfect crystal's. Glassy ones have 0.15 to 0.4 of it, and some lie between.", "The hybrid's gaps of these glasses can miss those of real films by about 2 eV either way. Silica's is 9.9 eV against a measured 8.9 (Afanas'ev and Stesmans, 2000), and MgO's barriers on GaN are 2.3 eV for holes and 0.1 for electrons, against a measured 1.2 and 2.8 (Supardan and colleagues, 2019)."], "against_photoemission": "This very pair wasn't compared. In the check's TiO₂ on GaN, the insulator's conduction edge over the channel's valence edge is 0.53 eV above one group's measured value, and the barrier for holes is 0.34 eV above one group's measured value. This design may miss by another amount.", "quench_ps": 13.8, "partly_crystallised": false, "strongest_bragg_peak_of_the_cations": 0.226, "barriers_ev": {"electrons": 1.247, "holes": 1.214}, "r2scan_gap_at_one_k_point_ev": 1.971, "largest_force_left_ev_angstrom": 0.054, "structure_from_learned_potential": {"lattice_angstrom": [[9.567, 5.524, 0.0], [-9.567, 5.524, 0.0], [0.0, 0.0, 46.959]], "sites_fractional": [["Ga", 0.0013, 0.4999, 0.5964], ["Ga", 0.164, 0.8339, 0.5967], ["Ga", 0.9979, 0.001, 0.5959], ["Ga", 0.1658, 0.3321, 0.5968], ["Ga", 0.3315, 0.6649, 0.5963], ["Ga", 0.329, 0.1634, 0.5973], ["Ga", 0.5, 0.5037, 0.5979], ["Ga", 0.6644, 0.8342, 0.5962], ["Ga", 0.4989, 0.0014, 0.597], ["Ga", 0.6654, 0.3333, 0.5989], ["Ga", 0.8309, 0.6724, 0.5979], ["Ga", 0.8333, 0.1688, 0.598], ["N", 0.1665, 0.6685, 0.5835], ["N", 0.3324, 0.9994, 0.5834], ["N", 0.1652, 0.1669, 0.583], ["N", 0.3323, 0.4981, 0.5832], ["N", 0.4969, 0.8339, 0.5836], ["N", 0.4986, 0.3338, 0.5855], ["N", 0.6645, 0.6672, 0.583], ["N", 0.8307, 0.0021, 0.5836], ["N", 0.6666, 0.1683, 0.5841], ["N", 0.8326, 0.5026, 0.5855], ["N", 0.9979, 0.8343, 0.583], ["N", 0.9988, 0.3326, 0.5833], ["Ga", 0.1669, 0.6672, 0.542], ["Ga", 0.3332, 0.9998, 0.542], ["Ga", 0.1667, 0.1669, 0.5419], ["Ga", 0.3334, 0.4994, 0.542], ["Ga", 0.4996, 0.8335, 0.542], ["Ga", 0.5, 0.3335, 0.543], ["Ga", 0.6665, 0.6665, 0.5419], ["Ga", 0.8331, 0.0006, 0.5421], ["Ga", 0.6671, 0.1671, 0.5425], ["Ga", 0.833, 0.5004, 0.5429], ["Ga", 0.9995, 0.8332, 0.5419], ["Ga", 0.9998, 0.3328, 0.542], ["N", 0.0, 0.5, 0.5286], ["N", 0.1667, 0.8333, 0.5286], ["N", 0.0, 0.0, 0.5286], ["N", 0.1667, 0.3333, 0.5286], ["N", 0.3333, 0.6667, 0.5286], ["N", 0.3333, 0.1667, 0.5286], ["N", 0.5, 0.5, 0.5286], ["N", 0.6667, 0.8333, 0.5286], ["N", 0.5, 0.0, 0.5286], ["N", 0.6667, 0.3333, 0.5286], ["N", 0.8333, 0.6667, 0.5286], ["N", 0.8333, 0.1667, 0.5286], ["Ga", 0.0, 0.5, 0.4869], ["Ga", 0.1667, 0.8333, 0.4869], ["Ga", 0.0, 0.0, 0.4869], ["Ga", 0.1667, 0.3333, 0.4869], ["Ga", 0.3333, 0.6667, 0.4869], ["Ga", 0.3333, 0.1667, 0.4869], ["Ga", 0.5, 0.5, 0.4869], ["Ga", 0.6667, 0.8333, 0.4869], ["Ga", 0.5, 0.0, 0.4869], ["Ga", 0.6667, 0.3333, 0.4869], ["Ga", 0.8333, 0.6667, 0.4869], ["Ga", 0.8333, 0.1667, 0.4869], ["N", 0.1667, 0.6667, 0.4732], ["N", 0.3333, 1.0, 0.4732], ["N", 0.1667, 0.1667, 0.4732], ["N", 0.3333, 0.5, 0.4732], ["N", 0.5, 0.8333, 0.4732], ["N", 0.5, 0.3333, 0.4732], ["N", 0.6667, 0.6667, 0.4732], ["N", 0.8333, 1.0, 0.4732], ["N", 0.6667, 0.1667, 0.4732], ["N", 0.8333, 0.5, 0.4732], ["N", 0.0, 0.8333, 0.4732], ["N", 1.0, 0.3333, 0.4732], ["Ga", 0.1667, 0.6667, 0.4316], ["Ga", 0.3333, 1.0, 0.4316], ["Ga", 0.1667, 0.1667, 0.4316], ["Ga", 0.3333, 0.5, 0.4316], ["Ga", 0.5, 0.8333, 0.4316], ["Ga", 0.5, 0.3333, 0.4316], ["Ga", 0.6667, 0.6667, 0.4316], ["Ga", 0.8333, 1.0, 0.4316], ["Ga", 0.6667, 0.1667, 0.4316], ["Ga", 0.8333, 0.5, 0.4316], ["Ga", 0.0, 0.8333, 0.4316], ["Ga", 1.0, 0.3333, 0.4316], ["N", 0.0, 0.5, 0.4179], ["N", 0.1667, 0.8333, 0.4179], ["N", 0.0, 0.0, 0.4179], ["N", 0.1667, 0.3333, 0.4179], ["N", 0.3333, 0.6667, 0.4179], ["N", 0.3333, 0.1667, 0.4179], ["N", 0.5, 0.5, 0.4179], ["N", 0.6667, 0.8333, 0.4179], ["N", 0.5, 0.0, 0.4179], ["N", 0.6667, 0.3333, 0.4179], ["N", 0.8333, 0.6667, 0.4179], ["N", 0.8333, 0.1667, 0.4179], ["Ga", 0.0, 0.5, 0.3763], ["Ga", 0.1667, 0.8333, 0.3763], ["Ga", 0.0, 0.0, 0.3763], ["Ga", 0.1667, 0.3333, 0.3763], ["Ga", 0.3333, 0.6667, 0.3763], ["Ga", 0.3333, 0.1667, 0.3763], ["Ga", 0.5, 0.5, 0.3763], ["Ga", 0.6667, 0.8333, 0.3763], ["Ga", 0.5, 0.0, 0.3763], ["Ga", 0.6667, 0.3333, 0.3763], ["Ga", 0.8333, 0.6667, 0.3763], ["Ga", 0.8333, 0.1667, 0.3763], ["N", 0.1667, 0.6667, 0.3626], ["N", 0.3333, 1.0, 0.3626], ["N", 0.1667, 0.1667, 0.3626], ["N", 0.3333, 0.5, 0.3626], ["N", 0.5, 0.8333, 0.3626], ["N", 0.5, 0.3333, 0.3626], ["N", 0.6667, 0.6667, 0.3626], ["N", 0.8333, 1.0, 0.3626], ["N", 0.6667, 0.1667, 0.3626], ["N", 0.8333, 0.5, 0.3626], ["N", 0.0, 0.8333, 0.3626], ["N", 1.0, 0.3333, 0.3626], ["H", 0.3333, 1.0, 0.3409], ["H", 0.1667, 0.1667, 0.3409], ["H", 0.3333, 0.5, 0.3409], ["H", 0.5, 0.8333, 0.3409], ["H", 0.6667, 0.6667, 0.3409], ["H", 0.6667, 0.1667, 0.3409], ["H", 0.8333, 0.5, 0.3409], ["H", 0.0, 0.8333, 0.3409], ["H", 1.0, 0.3333, 0.3409], ["Ga", 0.0018, 0.5007, 0.9986], ["Ga", 0.1675, 0.8363, 0.0003], ["Ga", 0.0016, 0.0023, 0.0008], ["Ga", 0.1663, 0.3326, 0.0028], ["Ga", 0.3368, 0.6714, 0.0007], ["Ga", 0.3331, 0.1662, 0.9968], ["Ga", 0.4993, 0.4999, 0.0004], ["Ga", 0.664, 0.8337, 0.0014], ["Ga", 0.4944, 0.9975, 0.9943], ["Ga", 0.6661, 0.3301, 0.0004], ["Ga", 0.8351, 0.6675, 0.0028], ["Ga", 0.8353, 0.1658, 0.0019], ["N", 0.1667, 0.6678, 0.0132], ["N", 0.3336, 0.0018, 0.0129], ["N", 0.1673, 0.1659, 0.0138], ["N", 0.3357, 0.5028, 0.0141], ["N", 0.4995, 0.8374, 0.0135], ["N", 0.5002, 0.3331, 0.0132], ["N", 0.6668, 0.6674, 0.0141], ["N", 0.8338, 0.9975, 0.0147], ["N", 0.6637, 0.1625, 0.0123], ["N", 0.8349, 0.4985, 0.0134], ["N", 0.9997, 0.8353, 0.0144], ["N", 0.9997, 0.3355, 0.0146], ["Ga", 0.1664, 0.6667, 0.055], ["Ga", 0.3345, 0.0009, 0.0542], ["Ga", 0.1676, 0.1661, 0.0553], ["Ga", 0.3343, 0.501, 0.0556], ["Ga", 0.4997, 0.835, 0.0549], ["Ga", 0.4994, 0.3326, 0.0548], ["Ga", 0.6663, 0.6668, 0.0556], ["Ga", 0.8338, 0.9995, 0.0558], ["Ga", 0.6649, 0.1649, 0.0544], ["Ga", 0.8338, 0.4989, 0.0553], ["Ga", 0.0007, 0.8341, 0.0557], ["Ga", 0.9999, 0.3341, 0.0557], ["N", 0.0, 0.5, 0.0689], ["N", 0.1667, 0.8333, 0.0689], ["N", 0.0, 0.0, 0.0689], ["N", 0.1667, 0.3333, 0.0689], ["N", 0.3333, 0.6667, 0.0689], ["N", 0.3333, 0.1667, 0.0689], ["N", 0.5, 0.5, 0.0689], ["N", 0.6667, 0.8333, 0.0689], ["N", 0.5, 0.0, 0.0689], ["N", 0.6667, 0.3333, 0.0689], ["N", 0.8333, 0.6667, 0.0689], ["N", 0.8333, 0.1667, 0.0689], ["Ga", 0.0, 0.5, 0.1106], ["Ga", 0.1667, 0.8333, 0.1106], ["Ga", 0.0, 0.0, 0.1106], ["Ga", 0.1667, 0.3333, 0.1106], ["Ga", 0.3333, 0.6667, 0.1106], ["Ga", 0.3333, 0.1667, 0.1106], ["Ga", 0.5, 0.5, 0.1106], ["Ga", 0.6667, 0.8333, 0.1106], ["Ga", 0.5, 0.0, 0.1106], ["Ga", 0.6667, 0.3333, 0.1106], ["Ga", 0.8333, 0.6667, 0.1106], ["Ga", 0.8333, 0.1667, 0.1106], ["N", 0.1667, 0.6667, 0.1242], ["N", 0.3333, 1.0, 0.1242], ["N", 0.1667, 0.1667, 0.1242], ["N", 0.3333, 0.5, 0.1242], ["N", 0.5, 0.8333, 0.1242], ["N", 0.5, 0.3333, 0.1242], ["N", 0.6667, 0.6667, 0.1242], ["N", 0.8333, 1.0, 0.1242], ["N", 0.6667, 0.1667, 0.1242], ["N", 0.8333, 0.5, 0.1242], ["N", 0.0, 0.8333, 0.1242], ["N", 1.0, 0.3333, 0.1242], ["Ga", 0.1667, 0.6667, 0.1659], ["Ga", 0.3333, 1.0, 0.1659], ["Ga", 0.1667, 0.1667, 0.1659], ["Ga", 0.3333, 0.5, 0.1659], ["Ga", 0.5, 0.8333, 0.1659], ["Ga", 0.5, 0.3333, 0.1659], ["Ga", 0.6667, 0.6667, 0.1659], ["Ga", 0.8333, 1.0, 0.1659], ["Ga", 0.6667, 0.1667, 0.1659], ["Ga", 0.8333, 0.5, 0.1659], ["Ga", 0.0, 0.8333, 0.1659], ["Ga", 1.0, 0.3333, 0.1659], ["N", 0.0, 0.5, 0.1796], ["N", 0.1667, 0.8333, 0.1796], ["N", 0.0, 0.0, 0.1796], ["N", 0.1667, 0.3333, 0.1796], ["N", 0.3333, 0.6667, 0.1796], ["N", 0.3333, 0.1667, 0.1796], ["N", 0.5, 0.5, 0.1796], ["N", 0.6667, 0.8333, 0.1796], ["N", 0.5, 0.0, 0.1796], ["N", 0.6667, 0.3333, 0.1796], ["N", 0.8333, 0.6667, 0.1796], ["N", 0.8333, 0.1667, 0.1796], ["Ga", 0.0, 0.5, 0.2212], ["Ga", 0.1667, 0.8333, 0.2212], ["Ga", 0.0, 0.0, 0.2212], ["Ga", 0.1667, 0.3333, 0.2212], ["Ga", 0.3333, 0.6667, 0.2212], ["Ga", 0.3333, 0.1667, 0.2212], ["Ga", 0.5, 0.5, 0.2212], ["Ga", 0.6667, 0.8333, 0.2212], ["Ga", 0.5, 0.0, 0.2212], ["Ga", 0.6667, 0.3333, 0.2212], ["Ga", 0.8333, 0.6667, 0.2212], ["Ga", 0.8333, 0.1667, 0.2212], ["N", 0.1667, 0.6667, 0.2349], ["N", 0.3333, 1.0, 0.2349], ["N", 0.1667, 0.1667, 0.2349], ["N", 0.3333, 0.5, 0.2349], ["N", 0.5, 0.8333, 0.2349], ["N", 0.5, 0.3333, 0.2349], ["N", 0.6667, 0.6667, 0.2349], ["N", 0.8333, 1.0, 0.2349], ["N", 0.6667, 0.1667, 0.2349], ["N", 0.8333, 0.5, 0.2349], ["N", 0.0, 0.8333, 0.2349], ["N", 1.0, 0.3333, 0.2349], ["H", 0.3333, 1.0, 0.2566], ["H", 0.1667, 0.1667, 0.2566], ["H", 0.3333, 0.5, 0.2566], ["H", 0.5, 0.8333, 0.2566], ["H", 0.6667, 0.6667, 0.2566], ["H", 0.6667, 0.1667, 0.2566], ["H", 0.8333, 0.5, 0.2566], ["H", 0.0, 0.8333, 0.2566], ["H", 1.0, 0.3333, 0.2566], ["O", 0.8557, 0.0192, 0.6795], ["Ti", 0.8972, 0.8838, 0.8837], ["O", 0.164, 0.6064, 0.6849], ["O", 0.6601, 0.1754, 0.8895], ["O", 0.5302, 0.5209, 0.9609], ["O", 0.5939, 0.0935, 0.6896], ["Ti", 0.8177, 0.0908, 0.773], ["O", 0.2273, 0.3261, 0.7792], ["O", 0.6714, 0.3232, 0.6385], ["O", 0.0672, 0.0487, 0.8819], ["O", 0.3314, 0.179, 0.9589], ["O", 0.7712, 0.9279, 0.8684], ["Ti", 0.4012, 0.8083, 0.846], ["O", 0.9903, 0.0053, 0.6355], ["O", 0.1353, 0.4502, 0.8253], ["Sr", 0.6545, 0.2536, 0.7334], ["Ti", 0.0049, 0.4103, 0.7162], ["O", 0.9361, 0.7945, 0.7412], ["Sr", 0.8465, 0.2981, 0.926], ["Sr", 0.378, 0.3281, 0.6722], ["O", 0.5051, 0.0151, 0.6364], ["O", 0.061, 0.6492, 0.777], ["O", 0.2897, 0.03, 0.8435], ["Ti", 0.6766, 0.5058, 0.9474], ["O", 0.8655, 0.7505, 0.8583], ["Sr", 0.6807, 0.7705, 0.8301], ["O", 0.0346, 0.5041, 0.6352], ["Ti", 0.881, 0.8667, 0.7731], ["Ti", 0.5154, 0.6763, 0.6571], ["O", 0.3546, 0.2201, 0.8919], ["O", 0.9631, 0.5602, 0.7203], ["O", 0.8195, 0.8299, 0.9207], ["O", 0.5772, 0.9801, 0.8438], ["Ti", 0.9844, 0.8228, 0.9426], ["O", 0.448, 0.8051, 0.6811], ["Sr", 0.4956, 0.1019, 0.8121], ["O", 0.0412, 0.9636, 0.7888], ["O", 0.8593, 0.1518, 0.9638], ["Ti", 0.9367, 0.6356, 0.7518], ["O", 0.987, 0.5726, 0.8377], ["O", 0.2323, 0.7164, 0.8688], ["O", 0.1417, 0.1395, 0.6788], ["Ti", 0.1699, 0.496, 0.6553], ["O", 0.755, 0.9193, 0.7905], ["Sr", 0.2767, 0.8136, 0.923], ["O", 0.9862, 0.859, 0.6799], ["Ti", 0.3875, 0.3451, 0.7613], ["O", 0.1581, 0.3287, 0.6365], ["Ti", 0.1274, 0.2915, 0.8118], ["Ti", 0.726, 0.225, 0.6604], ["Sr", 0.1017, 0.0365, 0.7243], ["O", 0.662, 0.8494, 0.962], ["O", 0.6679, 0.7297, 0.6826], ["O", 0.5174, 0.5237, 0.7731], ["Ti", 0.0057, 0.1652, 0.6627], ["O", 0.8403, 0.6588, 0.962], ["O", 0.1321, 0.8282, 0.9619], ["Sr", 0.5195, 0.6815, 0.9233], ["O", 0.7984, 0.0618, 0.9129], ["O", 0.678, 0.3475, 0.96], ["Ti", 0.4355, 0.9581, 0.6712], ["O", 0.655, 0.8247, 0.6353], ["O", 0.0218, 0.4943, 0.9587], ["O", 0.4355, 0.6786, 0.8339], ["O", 0.1458, 0.8391, 0.6357], ["O", 0.4968, 0.28, 0.776], ["Sr", 0.3126, 0.6407, 0.783], ["Sr", 0.0942, 0.8134, 0.8223], ["O", 0.1772, 0.3484, 0.9638], ["Ti", 0.3163, 0.633, 0.7097], ["O", 0.5051, 0.5276, 0.6373], ["O", 0.9916, 0.9918, 0.9594], ["O", 0.7708, 0.4654, 0.7621], ["O", 0.4668, 0.9879, 0.9565], ["O", 0.8228, 0.3475, 0.6874], ["Sr", 0.9546, 0.6226, 0.669], ["O", 0.0497, 0.8234, 0.9092], ["Sr", 0.4931, 0.1749, 0.926], ["O", 0.7956, 0.6839, 0.7913], ["Sr", 0.9101, 0.4129, 0.7986], ["O", 0.2961, 0.1359, 0.6357], ["O", 0.1798, 0.5013, 0.7342], ["Ti", 0.161, 0.9858, 0.6568], ["O", 0.3667, 0.5373, 0.6844], ["Ti", 0.8326, 0.8425, 0.6604], ["O", 0.4315, 0.7406, 0.7369], ["O", 0.6771, 0.4113, 0.8199], ["Sr", 0.7837, 0.4963, 0.8677], ["Sr", 0.186, 0.205, 0.9272], ["O", 0.6615, 0.4925, 0.9111], ["O", 0.0527, 0.3306, 0.6841], ["Ti", 0.2393, 0.1332, 0.8633], ["Ti", 0.1872, 0.5002, 0.9475], ["O", 0.2351, 0.4982, 0.9123], ["O", 0.3347, 0.665, 0.9605], ["O", 0.3326, 0.8363, 0.8131], ["O", 0.843, 0.1851, 0.6381], ["Ti", 0.6544, 0.012, 0.8813], ["O", 0.9384, 0.2048, 0.801], ["O", 0.9698, 0.446, 0.8856], ["O", 0.8808, 0.0109, 0.7453], ["O", 0.4955, 0.862, 0.8943], ["Ti", 0.0977, 0.5373, 0.8594], ["Ti", 0.6576, 0.4868, 0.788], ["O", 0.9003, 0.2867, 0.7424], ["O", 0.6616, 0.1004, 0.7695], ["O", 0.2113, 0.2446, 0.8377], ["O", 0.3309, 0.6378, 0.6354], ["Ti", 0.8164, 0.9866, 0.9448], ["Sr", 0.659, 0.9068, 0.7145], ["O", 0.8292, 0.705, 0.6365], ["O", 0.2887, 0.9834, 0.6838], ["O", 0.3592, 0.2809, 0.7259]]}, "structure_after_r2scan": {"lattice_angstrom": [[9.567, 5.524, 0.0], [-9.567, 5.524, 0.0], [0.0, 0.0, 46.959]], "sites_fractional": [["Ga", 0.0033, 0.5005, 0.5967], ["Ga", 0.165, 0.8348, 0.5972], ["Ga", 0.9989, 0.0016, 0.5967], ["Ga", 0.1673, 0.3325, 0.597], ["Ga", 0.3331, 0.6655, 0.5965], ["Ga", 0.3298, 0.1633, 0.5977], ["Ga", 0.5011, 0.5043, 0.598], ["Ga", 0.6658, 0.8347, 0.5966], ["Ga", 0.4995, 0.0009, 0.5965], ["Ga", 0.666, 0.3329, 0.599], ["Ga", 0.8324, 0.673, 0.5983], ["Ga", 0.8345, 0.1689, 0.5985], ["N", 0.168, 0.6695, 0.5837], ["N", 0.3329, 0.9997, 0.5834], ["N", 0.1659, 0.1667, 0.5833], ["N", 0.3333, 0.4986, 0.5833], ["N", 0.4986, 0.8336, 0.5836], ["N", 0.4993, 0.334, 0.5856], ["N", 0.6661, 0.668, 0.5833], ["N", 0.8321, 0.0026, 0.584], ["N", 0.6682, 0.1685, 0.5842], ["N", 0.834, 0.503, 0.5858], ["N", 0.9991, 0.8355, 0.5833], ["N", 0.0, 0.3328, 0.5836], ["Ga", 0.1672, 0.6675, 0.5422], ["Ga", 0.3331, 0.9999, 0.5421], ["Ga", 0.1666, 0.1668, 0.5421], ["Ga", 0.3335, 0.4995, 0.5421], ["Ga", 0.4998, 0.8334, 0.5421], ["Ga", 0.4999, 0.3335, 0.5431], ["Ga", 0.6667, 0.6667, 0.5421], ["Ga", 0.8332, 0.0007, 0.5423], ["Ga", 0.6674, 0.1672, 0.5425], ["Ga", 0.8332, 0.5007, 0.5431], ["Ga", 0.9997, 0.8335, 0.5421], ["Ga", 0.9999, 0.3328, 0.5422], ["N", 0.0, 0.5, 0.5286], ["N", 0.1667, 0.8333, 0.5286], ["N", 0.0, 0.0, 0.5286], ["N", 0.1667, 0.3333, 0.5286], ["N", 0.3333, 0.6667, 0.5286], ["N", 0.3333, 0.1667, 0.5286], ["N", 0.5, 0.5, 0.5286], ["N", 0.6667, 0.8333, 0.5286], ["N", 0.5, 0.0, 0.5286], ["N", 0.6667, 0.3333, 0.5286], ["N", 0.8333, 0.6667, 0.5286], ["N", 0.8333, 0.1667, 0.5286], ["Ga", 0.0, 0.5, 0.4869], ["Ga", 0.1667, 0.8333, 0.4869], ["Ga", 0.0, 0.0, 0.4869], ["Ga", 0.1667, 0.3333, 0.4869], ["Ga", 0.3333, 0.6667, 0.4869], ["Ga", 0.3333, 0.1667, 0.4869], ["Ga", 0.5, 0.5, 0.4869], ["Ga", 0.6667, 0.8333, 0.4869], ["Ga", 0.5, 0.0, 0.4869], ["Ga", 0.6667, 0.3333, 0.4869], ["Ga", 0.8333, 0.6667, 0.4869], ["Ga", 0.8333, 0.1667, 0.4869], ["N", 0.1667, 0.6667, 0.4732], ["N", 0.3333, 1.0, 0.4732], ["N", 0.1667, 0.1667, 0.4732], ["N", 0.3333, 0.5, 0.4732], ["N", 0.5, 0.8333, 0.4732], ["N", 0.5, 0.3333, 0.4732], ["N", 0.6667, 0.6667, 0.4732], ["N", 0.8333, 1.0, 0.4732], ["N", 0.6667, 0.1667, 0.4732], ["N", 0.8333, 0.5, 0.4732], ["N", 0.0, 0.8333, 0.4732], ["N", 1.0, 0.3333, 0.4732], ["Ga", 0.1667, 0.6667, 0.4316], ["Ga", 0.3333, 1.0, 0.4316], ["Ga", 0.1667, 0.1667, 0.4316], ["Ga", 0.3333, 0.5, 0.4316], ["Ga", 0.5, 0.8333, 0.4316], ["Ga", 0.5, 0.3333, 0.4316], ["Ga", 0.6667, 0.6667, 0.4316], ["Ga", 0.8333, 1.0, 0.4316], ["Ga", 0.6667, 0.1667, 0.4316], ["Ga", 0.8333, 0.5, 0.4316], ["Ga", 0.0, 0.8333, 0.4316], ["Ga", 1.0, 0.3333, 0.4316], ["N", 0.0, 0.5, 0.4179], ["N", 0.1667, 0.8333, 0.4179], ["N", 0.0, 0.0, 0.4179], ["N", 0.1667, 0.3333, 0.4179], ["N", 0.3333, 0.6667, 0.4179], ["N", 0.3333, 0.1667, 0.4179], ["N", 0.5, 0.5, 0.4179], ["N", 0.6667, 0.8333, 0.4179], ["N", 0.5, 0.0, 0.4179], ["N", 0.6667, 0.3333, 0.4179], ["N", 0.8333, 0.6667, 0.4179], ["N", 0.8333, 0.1667, 0.4179], ["Ga", 0.0, 0.5, 0.3763], ["Ga", 0.1667, 0.8333, 0.3763], ["Ga", 0.0, 0.0, 0.3763], ["Ga", 0.1667, 0.3333, 0.3763], ["Ga", 0.3333, 0.6667, 0.3763], ["Ga", 0.3333, 0.1667, 0.3763], ["Ga", 0.5, 0.5, 0.3763], ["Ga", 0.6667, 0.8333, 0.3763], ["Ga", 0.5, 0.0, 0.3763], ["Ga", 0.6667, 0.3333, 0.3763], ["Ga", 0.8333, 0.6667, 0.3763], ["Ga", 0.8333, 0.1667, 0.3763], ["N", 0.1667, 0.6667, 0.3626], ["N", 0.3333, 1.0, 0.3626], ["N", 0.1667, 0.1667, 0.3626], ["N", 0.3333, 0.5, 0.3626], ["N", 0.5, 0.8333, 0.3626], ["N", 0.5, 0.3333, 0.3626], ["N", 0.6667, 0.6667, 0.3626], ["N", 0.8333, 1.0, 0.3626], ["N", 0.6667, 0.1667, 0.3626], ["N", 0.8333, 0.5, 0.3626], ["N", 0.0, 0.8333, 0.3626], ["N", 1.0, 0.3333, 0.3626], ["H", 0.3333, 1.0, 0.3409], ["H", 0.1667, 0.1667, 0.3409], ["H", 0.3333, 0.5, 0.3409], ["H", 0.5, 0.8333, 0.3409], ["H", 0.6667, 0.6667, 0.3409], ["H", 0.6667, 0.1667, 0.3409], ["H", 0.8333, 0.5, 0.3409], ["H", 0.0, 0.8333, 0.3409], ["H", 1.0, 0.3333, 0.3409], ["Ga", 0.0024, 0.4995, 0.9982], ["Ga", 0.1675, 0.8347, 0.0003], ["Ga", 0.0011, 0.9996, 0.001], ["Ga", 0.1675, 0.3314, 0.002], ["Ga", 0.3369, 0.6703, 0.0015], ["Ga", 0.3337, 0.165, 0.9969], ["Ga", 0.5005, 0.4989, 0.9995], ["Ga", 0.6639, 0.833, 0.0018], ["Ga", 0.4936, 0.9953, 0.9942], ["Ga", 0.6663, 0.3281, 0.0004], ["Ga", 0.8346, 0.6644, 0.0027], ["Ga", 0.836, 0.1643, 0.0013], ["N", 0.1662, 0.666, 0.0133], ["N", 0.3336, 0.0004, 0.0129], ["N", 0.1672, 0.1647, 0.0136], ["N", 0.3365, 0.5009, 0.0138], ["N", 0.4998, 0.8366, 0.0138], ["N", 0.5009, 0.3326, 0.013], ["N", 0.667, 0.6659, 0.0138], ["N", 0.8343, 0.9969, 0.0147], ["N", 0.6646, 0.1607, 0.0121], ["N", 0.8355, 0.4964, 0.0134], ["N", 0.9991, 0.8328, 0.0144], ["N", 0.001, 0.3344, 0.014], ["Ga", 0.1661, 0.6665, 0.055], ["Ga", 0.3344, 0.0008, 0.0542], ["Ga", 0.1675, 0.1661, 0.0551], ["Ga", 0.3344, 0.5005, 0.0554], ["Ga", 0.4997, 0.8352, 0.0551], ["Ga", 0.4994, 0.3327, 0.0546], ["Ga", 0.6662, 0.6664, 0.0554], ["Ga", 0.8338, 0.9996, 0.0558], ["Ga", 0.665, 0.1645, 0.0543], ["Ga", 0.834, 0.4987, 0.0552], ["Ga", 0.0005, 0.8338, 0.0557], ["Ga", 0.0, 0.334, 0.0553], ["N", 0.0, 0.5, 0.0689], ["N", 0.1667, 0.8333, 0.0689], ["N", 0.0, 0.0, 0.0689], ["N", 0.1667, 0.3333, 0.0689], ["N", 0.3333, 0.6667, 0.0689], ["N", 0.3333, 0.1667, 0.0689], ["N", 0.5, 0.5, 0.0689], ["N", 0.6667, 0.8333, 0.0689], ["N", 0.5, 0.0, 0.0689], ["N", 0.6667, 0.3333, 0.0689], ["N", 0.8333, 0.6667, 0.0689], ["N", 0.8333, 0.1667, 0.0689], ["Ga", 0.0, 0.5, 0.1106], ["Ga", 0.1667, 0.8333, 0.1106], ["Ga", 0.0, 0.0, 0.1106], ["Ga", 0.1667, 0.3333, 0.1106], ["Ga", 0.3333, 0.6667, 0.1106], ["Ga", 0.3333, 0.1667, 0.1106], ["Ga", 0.5, 0.5, 0.1106], ["Ga", 0.6667, 0.8333, 0.1106], ["Ga", 0.5, 0.0, 0.1106], ["Ga", 0.6667, 0.3333, 0.1106], ["Ga", 0.8333, 0.6667, 0.1106], ["Ga", 0.8333, 0.1667, 0.1106], ["N", 0.1667, 0.6667, 0.1242], ["N", 0.3333, 1.0, 0.1242], ["N", 0.1667, 0.1667, 0.1242], ["N", 0.3333, 0.5, 0.1242], ["N", 0.5, 0.8333, 0.1242], ["N", 0.5, 0.3333, 0.1242], ["N", 0.6667, 0.6667, 0.1242], ["N", 0.8333, 1.0, 0.1242], ["N", 0.6667, 0.1667, 0.1242], ["N", 0.8333, 0.5, 0.1242], ["N", 0.0, 0.8333, 0.1242], ["N", 1.0, 0.3333, 0.1242], ["Ga", 0.1667, 0.6667, 0.1659], ["Ga", 0.3333, 1.0, 0.1659], ["Ga", 0.1667, 0.1667, 0.1659], ["Ga", 0.3333, 0.5, 0.1659], ["Ga", 0.5, 0.8333, 0.1659], ["Ga", 0.5, 0.3333, 0.1659], ["Ga", 0.6667, 0.6667, 0.1659], ["Ga", 0.8333, 1.0, 0.1659], ["Ga", 0.6667, 0.1667, 0.1659], ["Ga", 0.8333, 0.5, 0.1659], ["Ga", 0.0, 0.8333, 0.1659], ["Ga", 1.0, 0.3333, 0.1659], ["N", 0.0, 0.5, 0.1796], ["N", 0.1667, 0.8333, 0.1796], ["N", 0.0, 0.0, 0.1796], ["N", 0.1667, 0.3333, 0.1796], ["N", 0.3333, 0.6667, 0.1796], ["N", 0.3333, 0.1667, 0.1796], ["N", 0.5, 0.5, 0.1796], ["N", 0.6667, 0.8333, 0.1796], ["N", 0.5, 0.0, 0.1796], ["N", 0.6667, 0.3333, 0.1796], ["N", 0.8333, 0.6667, 0.1796], ["N", 0.8333, 0.1667, 0.1796], ["Ga", 0.0, 0.5, 0.2212], ["Ga", 0.1667, 0.8333, 0.2212], ["Ga", 0.0, 0.0, 0.2212], ["Ga", 0.1667, 0.3333, 0.2212], ["Ga", 0.3333, 0.6667, 0.2212], ["Ga", 0.3333, 0.1667, 0.2212], ["Ga", 0.5, 0.5, 0.2212], ["Ga", 0.6667, 0.8333, 0.2212], ["Ga", 0.5, 0.0, 0.2212], ["Ga", 0.6667, 0.3333, 0.2212], ["Ga", 0.8333, 0.6667, 0.2212], ["Ga", 0.8333, 0.1667, 0.2212], ["N", 0.1667, 0.6667, 0.2349], ["N", 0.3333, 1.0, 0.2349], ["N", 0.1667, 0.1667, 0.2349], ["N", 0.3333, 0.5, 0.2349], ["N", 0.5, 0.8333, 0.2349], ["N", 0.5, 0.3333, 0.2349], ["N", 0.6667, 0.6667, 0.2349], ["N", 0.8333, 1.0, 0.2349], ["N", 0.6667, 0.1667, 0.2349], ["N", 0.8333, 0.5, 0.2349], ["N", 0.0, 0.8333, 0.2349], ["N", 1.0, 0.3333, 0.2349], ["H", 0.3333, 1.0, 0.2566], ["H", 0.1667, 0.1667, 0.2566], ["H", 0.3333, 0.5, 0.2566], ["H", 0.5, 0.8333, 0.2566], ["H", 0.6667, 0.6667, 0.2566], ["H", 0.6667, 0.1667, 0.2566], ["H", 0.8333, 0.5, 0.2566], ["H", 0.0, 0.8333, 0.2566], ["H", 1.0, 0.3333, 0.2566], ["O", 0.8722, 0.025, 0.6835], ["Ti", 0.8758, 0.8531, 0.8839], ["O", 0.1693, 0.6067, 0.6852], ["O", 0.6628, 0.1722, 0.8887], ["O", 0.5329, 0.5176, 0.9597], ["O", 0.6045, 0.0971, 0.689], ["Ti", 0.7755, 0.0359, 0.7841], ["O", 0.2022, 0.2502, 0.7718], ["O", 0.6693, 0.3203, 0.6385], ["O", 0.0398, 0.0236, 0.8787], ["O", 0.3297, 0.1741, 0.9589], ["O", 0.7242, 0.8666, 0.8718], ["Ti", 0.3901, 0.8016, 0.8471], ["O", 0.991, 0.009, 0.6363], ["O", 0.1428, 0.4254, 0.8168], ["Sr", 0.643, 0.2432, 0.7342], ["Ti", 0.007, 0.4192, 0.7153], ["O", 0.9287, 0.7903, 0.7468], ["Sr", 0.8492, 0.2891, 0.9255], ["Sr", 0.3939, 0.3312, 0.6722], ["O", 0.5023, 0.0078, 0.6357], ["O", 0.0562, 0.6372, 0.7779], ["O", 0.2745, 0.0017, 0.8473], ["Ti", 0.6772, 0.4971, 0.9464], ["O", 0.8492, 0.7112, 0.8614], ["Sr", 0.6388, 0.6918, 0.8351], ["O", 0.0394, 0.5054, 0.6354], ["Ti", 0.856, 0.8332, 0.7802], ["Ti", 0.5199, 0.6786, 0.6576], ["O", 0.3295, 0.1961, 0.8922], ["O", 0.9701, 0.5724, 0.7206], ["O", 0.814, 0.8158, 0.9225], ["O", 0.5736, 0.9749, 0.8437], ["Ti", 0.9797, 0.814, 0.9428], ["O", 0.4558, 0.8056, 0.6812], ["Sr", 0.482, 0.095, 0.814], ["O", 0.004, 0.9299, 0.7994], ["O", 0.8605, 0.1466, 0.9632], ["Ti", 0.9313, 0.6269, 0.7536], ["O", 0.9786, 0.5291, 0.8349], ["O", 0.21, 0.6966, 0.8662], ["O", 0.1524, 0.1433, 0.6804], ["Ti", 0.1756, 0.4974, 0.6554], ["O", 0.7116, 0.8628, 0.7989], ["Sr", 0.2629, 0.8004, 0.9219], ["O", 0.9902, 0.861, 0.6809], ["Ti", 0.3892, 0.3267, 0.7597], ["O", 0.1631, 0.3298, 0.6367], ["Ti", 0.1253, 0.2574, 0.8068], ["Ti", 0.7345, 0.2323, 0.6607], ["Sr", 0.0472, 0.026, 0.725], ["O", 0.6603, 0.8488, 0.9625], ["O", 0.6741, 0.7341, 0.683], ["O", 0.4989, 0.4931, 0.7788], ["Ti", 0.0166, 0.1691, 0.6637], ["O", 0.8397, 0.6484, 0.9622], ["O", 0.1299, 0.8241, 0.9621], ["Sr", 0.5198, 0.69, 0.9236], ["O", 0.7925, 0.0477, 0.9118], ["O", 0.6767, 0.3404, 0.9602], ["Ti", 0.4441, 0.9586, 0.6709], ["O", 0.6605, 0.8288, 0.6358], ["O", 0.0246, 0.493, 0.9581], ["O", 0.4094, 0.6601, 0.8369], ["O", 0.1466, 0.8419, 0.6361], ["O", 0.4928, 0.2571, 0.7751], ["Sr", 0.3069, 0.6416, 0.7833], ["Sr", 0.0779, 0.7812, 0.8269], ["O", 0.1798, 0.3458, 0.9628], ["Ti", 0.3201, 0.6311, 0.7103], ["O", 0.5109, 0.5311, 0.6373], ["O", 0.9878, 0.984, 0.9598], ["O", 0.7668, 0.4519, 0.7628], ["O", 0.4665, 0.9843, 0.9563], ["O", 0.8318, 0.3612, 0.6865], ["Sr", 0.9633, 0.6284, 0.6693], ["O", 0.0446, 0.8143, 0.9094], ["Sr", 0.4891, 0.1685, 0.9254], ["O", 0.7783, 0.65, 0.7955], ["Sr", 0.9092, 0.3797, 0.7935], ["O", 0.2994, 0.1366, 0.6361], ["O", 0.1842, 0.5009, 0.7343], ["Ti", 0.1696, 0.9885, 0.6584], ["O", 0.3722, 0.5375, 0.6845], ["Ti", 0.8377, 0.8448, 0.6606], ["O", 0.4345, 0.7426, 0.7374], ["O", 0.6575, 0.3762, 0.8215], ["Sr", 0.7811, 0.4479, 0.8671], ["Sr", 0.1736, 0.186, 0.9284], ["O", 0.6659, 0.4682, 0.9101], ["O", 0.0574, 0.3327, 0.684], ["Ti", 0.2188, 0.11, 0.8629], ["Ti", 0.193, 0.5022, 0.9475], ["O", 0.2539, 0.5231, 0.9128], ["O", 0.3369, 0.6645, 0.9618], ["O", 0.3283, 0.8306, 0.8135], ["O", 0.8457, 0.1848, 0.6387], ["Ti", 0.644, 0.0006, 0.8805], ["O", 0.9297, 0.1685, 0.8038], ["O", 0.9876, 0.4112, 0.8823], ["O", 0.8417, 0.9799, 0.7537], ["O", 0.4766, 0.8628, 0.8933], ["Ti", 0.1042, 0.5108, 0.855], ["Ti", 0.6451, 0.4559, 0.7897], ["O", 0.8999, 0.2997, 0.7406], ["O", 0.6589, 0.0984, 0.7754], ["O", 0.2175, 0.2281, 0.8342], ["O", 0.3357, 0.6392, 0.6355], ["Ti", 0.8144, 0.9792, 0.9445], ["Sr", 0.6608, 0.9091, 0.715], ["O", 0.8336, 0.7077, 0.6369], ["O", 0.2988, 0.983, 0.6835], ["O", 0.4236, 0.3127, 0.7235]]}, "definitions": "The barrier for holes is the channel's valence edge less the insulator's, and that for electrons is the insulator's conduction edge less the channel's. By our own rule, the glass's valence edge passes over one filled level for every 20 anions, which in oxides usually puts it 0.2 to 0.7 eV under the highest, and with nitrogen can put it further. Its conduction edge passes over up to as many empty levels that are spread over fewer than ten atoms.", "run_times": ["r²SCAN and HSE06 on the channel's crystal (4 atoms): 11 s on 16 vCPUs (Intel Xeon).", "melt, quench and vibrations of the glass with PET-MAD, 6 runs (104 atoms): 2,027 to 2,237 s each on 4 vCPUs (AMD EPYC).", "r²SCAN relaxation of the glass in the DFT code, 6 runs (104 atoms): 113 to 345 s each on 16 vCPUs (AMD EPYC).", "levels of the glass in the DFT code, once with HSE06 and twice with dielectric-dependent PBE0, 6 runs (104 atoms): 245 to 674 s each on 16 vCPUs (AMD EPYC, Intel Xeon).", "melt and quench of the insulator on the channel with PET-MAD, 10 runs (281 atoms): 1,000 to 1,819 s each on 16 vCPUs (AMD EPYC).", "r²SCAN relaxation of the stack in the DFT code, 10 runs (371 atoms): 382 to 2,041 s each on 16 vCPUs (AMD EPYC, Intel Xeon)."]}